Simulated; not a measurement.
{"formula": "LiBiGe2O6", "space_group": "C2/c", "property": "spin–orbit splittings at the band edges", "method": {"name": "r²SCAN with spin–orbit coupling", "program": "dft", "known_error": "In our tests on 11 semiconductors with no atom heavier than tellurium, r²SCAN's split-off energies were typically 5% under the measured ones (in Carrier and Wei, arXiv:cond-mat/0403409), while its gaps are usually too narrow, and its spin splittings have had only one test against measurement (Sakano et al., arXiv:1205.3005)."}, "notes": ["The bands, and so the gap, were made self-consistent with spin–orbit coupling, with no atom moved.", "The crystal has an inversion, which with time reversal keeps every level twofold, so no band's spins are split.", "Coordinates of k are in the reciprocal axes of the conventional cell.", "The remaining notes are on the crystal's structure and ground state.", "With spin–orbit coupling a gap in r²SCAN is usually too narrow, so it needn't be nearer the real one than the gap without."], "values": {"r²SCAN_gap_without_the_coupling_eV": 3.31, "r²SCAN_gap_with_the_coupling_eV": 2.97, "valence_top_at": "near k = (0, 0.33, 0)", "conduction_bottom_at": "zone-boundary point k = (0, 1, 0)", "valence_spin_splitting_meV": 0, "valence_spin_splitting_coefficient_α_eV_Å": 0, "conduction_spin_splitting_meV": 0, "conduction_spin_splitting_coefficient_α_eV_Å": 0}, "structure": {"cell": {"a": 10.331, "b": 9.929, "c": 5.688, "beta": 109.84}, "sites": [["Li", "4e", 0, 0.23, 0.25], ["Bi", "4e", 0, 0.8786, 0.25], ["Ge", "8f", 0.1929, 0.4173, 0.7109], ["O", "8f", 0.1115, 0.2666, 0.5957], ["O", "8f", 0.1271, 0.0928, 0.1771], ["O", "8f", 0.1418, 0.4611, 0.9694]], "relaxed_in": "r²SCAN", "starting_structure": "a calculated one from the Alexandria database"}, "ground_state": {"method": "r²SCAN", "program": "dft", "energy_above_hull_meV_per_atom": 63, "magnetic_order": "none"}, "notes_on_the_results": {"notes": ["Without the coupling, neither edge is a threefold level that lies clear of the other bands, so no split-off energy is given.", "The remaining notes are on the crystal's structure and ground state.", "Without spin–orbit coupling, a wide gap in r²SCAN of an oxide of Bi is typically within about 10% of the measured edge of absorption."]}, "run_times": {"this_property": ["r²SCAN+SOC single point with band energies (20 atoms, 36 k-points, with a search for the band edges over many further k-points): 22 s on 16 vCPUs (Intel Xeon)."]}}